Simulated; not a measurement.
{"formula": "Na4CaH6", "space_group": "Cmcm", "property": "effective masses", "method": {"name": "r²SCAN without spin–orbit coupling or phonons, as the bare bands' conductivity masses, averaged over each edge's carriers at 300 K", "program": "The DFT code and BoltzTraP2 26.3.1", "known_error": "In our tests against HSE06 with spin–orbit coupling, r²SCAN's mean masses were 8% off for the electrons of 12 semiconductors and 13% off for the holes of nine, which were mostly too light."}, "notes": ["A carrier's mass is the harmonic mean over directions.", "The distance to the next band is the least at one k-point, among the states within 0.1 eV of the edge.", "Coordinates of k are in the reciprocal axes of the conventional cell.", "The remaining notes are on the crystal's structure and ground state.", "The gap in r²SCAN is typically 20 to 30% too narrow, by our tests."], "structure": {"cell": {"a": 3.335, "b": 11.091, "c": 16.223}, "sites": [["Na", "8f", 0, 0.0932, 0.1336], ["Na", "8f", 0, 0.3619, 0.0446], ["Ca", "4c", 0, 0.8338, 0.25], ["H", "4a", 0, 0, 0], ["H", "4c", 0, 0.1985, 0.25], ["H", "8f", 0, 0.2697, 0.594], ["H", "8f", 0, 0.4385, 0.1716]], "relaxed_in": "r²SCAN", "starting_structure": "a calculated one from the Alexandria database"}, "values": {"electron_mass_mₑ": 0.68, "electron_masses_by_direction_mₑ": {"along b": 0.35, "along a": 0.91, "along c": 2.2}, "electron_density_of_states_mass_mₑ": 0.85, "effective_density_of_conduction_states_at_300_K_per_cm3": 2e+19, "conduction_bottom_at": "Γ", "distance_to_the_next_conduction_band_eV": 0.0, "hole_mass_mₑ": 2.9, "hole_masses_by_direction_mₑ": {"along a": 2.3, "along b": 2.8, "along c": 3.7}, "hole_density_of_states_mass_mₑ": 6.6, "effective_density_of_valence_states_at_300_K_per_cm3": 4.3e+20, "valence_top_at": "near k = (0.31, 0, 0.08)", "distance_to_the_next_valence_band_eV": 0.0}, "ground_state": {"method": "r²SCAN", "program": "dft", "energy_above_hull_meV_per_atom": 36, "magnetic_order": "none"}, "run_times": {"this_property": ["r²SCAN single point with band energies, 6 runs (22 atoms, 40 k-points): from 11 s (bands at 320 k-points) to 24 s (bands at 270 k-points) on 16 vCPUs (Intel Xeon), summing to 1.8 min.", "r²SCAN single point with band energies (22 atoms, 40 k-points, bands at 1 k-point): 13 s on 4 vCPUs (Intel Xeon).", "BoltzTraP2, band interpolation and Boltzmann transport (22 atoms, 7 bands, 630 irreducible k-points): 18 s on 4 vCPUs (AMD EPYC).", "Together these used 30 vCPU-minutes."]}}